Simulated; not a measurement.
{"formula": "Ca12MgAg6", "space_group": "Im-3", "property": "plasma frequency and Fermi velocity", "method": {"name": "r²SCAN", "program": "The DFT code and BoltzTraP2 26.3.1", "known_error": "In our tests on 28 metals, its plasma frequencies missed the measured ones by 13% in the median and were mostly too high, most of all in the magnets Fe and FeSn, at 1.7 and 2.6 times the measured."}, "notes": ["BoltzTraP2 interpolated the bands from 923 irreducible k-points. The sums over the Fermi surface are at 300 K, without spin–orbit coupling. The plasma frequency is Drude's, unscreened. All electrons are taken to have one mean free path λ, which isn't calculated. Correlations that make electrons heavier are left out."], "structure": {"cell": {"a": 10.651}, "sites": [["Ca", "24g", 0, 0.1821, 0.297], ["Mg", "2a", 0, 0, 0], ["Ag", "12e", 0.1282, 0, 0.5]], "relaxed_in": "r²SCAN", "starting_structure": "a calculated one from the Alexandria database"}, "values": {"plasma_frequency_eV": 2.88, "rms_fermi_velocity_1e5_m_per_s": 3.49, "resistivity_times_mean_free_path_1e-16_ohm_m2": 22.4}, "ground_state": {"method": "r²SCAN", "program": "dft", "energy_above_hull_meV_per_atom": 47, "magnetic_order": "none"}, "notes_on_the_results": {"notes": ["On their own k-mesh, these sums have 0.83 states per eV and atom at the Fermi level."]}, "run_times": {"this_property": ["r²SCAN single point with band energies, 11 runs (19 atoms, 5×5×5 k-mesh): from 12 s (bands at 24 k-points) to 2.4 min (bands at 923 k-points) on 16 vCPUs, summing to 13 min.", "BoltzTraP2, band interpolation and Boltzmann transport, 6 runs (19 atoms, 11 bands): from 2 s (57 irreducible k-points) to 17 s (923 irreducible k-points) on 4 vCPUs (AMD EPYC), summing to 35 s.", "Together these used 3.6 vCPU-hours."]}}